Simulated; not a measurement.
{"formula": "Na4CoO3", "space_group": "Cc", "property": "electric field gradients and quadrupole couplings", "method": {"name": "r²SCAN+U (U = 2.3 eV on Co)", "program": "dft", "known_error": "In our tests on 74 crystals, none a known magnet or with a U, 83 quadrupole couplings lay typically 10% from the measured ones, but small ones can be far off, and in four salts with nearly degenerate d orbitals Fe's Mössbauer splittings were mostly 1.6 to 3 times too large."}, "notes": ["The gradients are for atoms at rest. Vzz is the tensor's principal value of largest size. A coupling is the size of eQVzz/h, for the isotope's tabulated quadrupole moment Q (Stone, IAEA, INDC(NDS)-0833, 2021). A site's number counts its element's sites in the structure's order.", "The gradients are those of the magnetic state, whose order, uneven filling of the orbitals or slight distortion can give a site a gradient or an asymmetry that the structure's symmetry forbids. Where it makes a site's atoms differ, the largest is given. An NQR line leaves out the hyperfine field of that order, which would split it.", "The remaining notes are on the crystal's structure and ground state.", "In our tests on oxides, the gap in r²SCAN with a U missed measured ones by 0.5 eV on average, and was about as often too wide as too narrow.", "r²SCAN+U can choose the wrong magnetic order, or give one to a crystal that really has none."], "caution": "The crystal's structure or ground state is in some doubt; see the notes after the results.", "values": {"sites": {"Na1": {"Vzz_1e21_V_per_m2": 1.86, "asymmetry": 0.7, "Vzz_axis": "at 73° to its shortest bond (to O)", "isotope": "23Na", "quadrupole_coupling_size_MHz": 4.69, "highest_NQR_line_MHz": 2.53}, "Na2": {"Vzz_1e21_V_per_m2": 1.78, "asymmetry": 0.49, "Vzz_axis": "at 71° to its shortest bond (to O)", "isotope": "23Na", "quadrupole_coupling_size_MHz": 4.48, "highest_NQR_line_MHz": 2.33}, "Na3": {"Vzz_1e21_V_per_m2": 2.5, "asymmetry": 0.63, "Vzz_axis": "at 90° to its shortest bond (to O)", "isotope": "23Na", "quadrupole_coupling_size_MHz": 6.29, "highest_NQR_line_MHz": 3.35}, "Na4": {"Vzz_1e21_V_per_m2": 2.96, "asymmetry": 0.4, "Vzz_axis": "at 82° to its shortest bond (to O)", "isotope": "23Na", "quadrupole_coupling_size_MHz": 7.44, "highest_NQR_line_MHz": 3.82}, "Co": {"Vzz_1e21_V_per_m2": 3.32, "asymmetry": 0.55, "isotope": "59Co", "quadrupole_coupling_size_MHz": 33.7, "highest_NQR_line_MHz": 7.0}, "O1": {"Vzz_1e21_V_per_m2": 3.75, "asymmetry": 0.54, "isotope": "17O", "quadrupole_coupling_size_MHz": 2.32, "highest_NQR_line_MHz": 0.662}, "O2": {"Vzz_1e21_V_per_m2": 3.81, "asymmetry": 0.44, "isotope": "17O", "quadrupole_coupling_size_MHz": 2.36, "highest_NQR_line_MHz": 0.683}, "O3": {"Vzz_1e21_V_per_m2": 2.55, "asymmetry": 0.48, "isotope": "17O", "quadrupole_coupling_size_MHz": 1.58, "highest_NQR_line_MHz": 0.454}}}, "structure": {"cell": {"a": 10.946, "b": 5.72, "c": 8.093, "beta": 113.68}, "sites": [["Na", "4a", 0, 0.158, 0], ["Na", "4a", 0.1002, 0.2877, 0.7187], ["Na", "4a", 0.1764, 0.1646, 0.4034], ["Na", "4a", 0.4035, 0.1555, 0.8143], ["Co", "4a", 0.2726, 0.3536, 0.1199], ["O", "4a", 0.1048, 0.4946, 0.9773], ["O", "4a", 0.2226, 0.0508, 0.1622], ["O", "4a", 0.4365, 0.4916, 0.2094]], "relaxed_in": "r²SCAN+U (U = 2.3 eV on Co)", "starting_structure": "a measured one from the Crystallography Open Database"}, "ground_state": {"method": "r²SCAN+U", "program": "dft", "energy_above_hull_meV_per_atom": 0, "magnetic_order": "antiferromagnetic"}, "notes_on_the_results": {"notes": ["The remaining notes are on the crystal's structure and ground state.", "The crystal's relaxation moved far from the starting structure.", "The electrons with a U may settle in several states, and this is the lowest that a search found in this cell."]}, "run_times": {"this_property": ["r²SCAN+U single point with electric field gradients (32 atoms, 96 k-points, spin-polarised): 2.0 min on 16 vCPUs (AMD EPYC)."]}}